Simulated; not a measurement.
{"material": "La3Pd4Ge4", "space_group": "Immm (71)", "method": "Plane-wave PAW DFT in our DFT code, on a perfect, fully ordered crystal, which may really be disordered, or stable only at another pressure or temperature. The main method, r²SCAN, relaxed it at 0 K within its space group, and searched its primitive cell for a lower electronic or magnetic state. Its Fermi surface is in r²SCAN, PBEsol, LAK (the meta-GGA of Lebeda, Aschebrock and Kümmel), HSE06 and r²SCAN with spin–orbit coupling, all from that structure and any moments, with no further search. Spin–orbit coupling is left out unless it's named. The interpolated bands were cut into sheets at a row of energies, for a thermal mean at 295 K, and Chambers's formula was summed over the electrons' semiclassical orbits on them, without magnetic breakdown. Except in any section on phonons, the scattering isn't calculated. Every state is assumed to have either the same mean free path λ or the same relaxation time, whose size then cancels from the weak-field Hall coefficient. In r²SCAN, PBEsol, LAK, HSE06 and r²SCAN with spin–orbit coupling the sheets are the program's coarser ones, since the run with the usual ones failed. The Hall tensors for assumed scattering in r²SCAN, PBEsol, LAK, HSE06 and r²SCAN with spin–orbit coupling, at 295 K, and any bands' parts of them, come instead from further runs, in which our own code summed the weak-field limit of Chambers's formula over the sheets' triangles, with no orbits. Those sheets were cut at the usual accuracy, though in PBEsol and LAK without the program's optional refinement.", "definitions": "The Hall tensor R is that of E = (R B) × J, and is negative for electrons. Its mean is a third of its trace. The Hall density is 1/|eR|, from that mean, and counts the carriers only for a single round pocket. ρλ is the resistivity times an equal path, and its mean is that of the mean conductivity. The Hall mobility is the size of the mean R over the mean resistivity, so in an anisotropic metal it mixes directions. It's left out where the anisotropy is extreme, or puts it above the mobility for every choice of axes. The ballistic conductance is per area of the named plane. x lies along a, y in the plane of a and b, and z at right angles to both.", "tests": "Our tests, as shares of a Hall tensor's largest component (or of 0.5e-10 m³/C, if that is more), for assumed scattering: in the main method, finer meshes and sheets moved about 4,000 metals' tensors at 0 K by a median 0.3%, about one in 100 by over 10%, and the worst by 56%. Our own sum over the triangles stands in for the orbits where the usual sheets failed, where ρλ differs over tenfold between directions, or where the tensors at 0 and 295 K lie very far apart. In PBEsol, VASP with BoltzTraP2 repeated 131 cells of up to 8 atoms within a median 2.5% for equal paths and 5% for equal times, though a tenth were over about 20% off, and the worst 73%. The finer settings moved the mean transverse magnetoresistance at 100 T nm by a median 0.3% of itself and up to 20%, where it's over 0.001%. HSE06's k-mesh is twice as coarse as the others', and neither it nor the phonons' meshes were tested.", "lab_check": "Our Hall coefficients missed their lab check, which was fixed beforehand for equal paths. In 15 nonmagnetic compounds at room temperature, two of them silicides and none an aluminide, the main method's differed from the measured ones by a median 59%, with one sign wrong, and 5 of 14 elements' signs were wrong too. For equal times the compounds' differed by 57%, with no sign wrong. With the phonons' own scattering they differed by 39%, with no sign wrong, in the 14 that gave a value. Most of the measurements are of films or were read off figures, and three doubtful ones were left out. Other studies of three of our worst misses, which we looked for only afterwards, differ from those used by up to tenfold and lie nearer to ours, so these figures may overstate our errors up to twofold.", "doubts": ["Some of these results are doubtful; see the notes after them."], "with_the_phonons'_scattering": "Its phonons weren't calculated, so its stability is unchecked too.", "Hall_coefficient_at_295_K_for_assumed_scattering_1e-10_m3_C": {"r²SCAN": {"equal_mean_free_paths": {"field along a": 3.35, "field along b": 2.97, "field along c": -0.553, "mean": 1.92}, "equal_relaxation_times": {"field along a": 4.33, "field along b": 3.33, "field along c": -1.46, "mean": 2.07}}, "PBEsol": {"equal_mean_free_paths": {"field along a": 3.63, "field along b": 1.8, "field along c": -0.64, "mean": 1.6}, "equal_relaxation_times": {"field along a": 3.5, "field along b": 2.43, "field along c": -1.91, "mean": 1.34}}, "LAK": {"equal_mean_free_paths": {"field along a": 3.63, "field along b": 3.15, "field along c": -0.676, "mean": 2.03}, "equal_relaxation_times": {"field along a": 3.59, "field along b": 4.36, "field along c": -1.39, "mean": 2.19}}, "HSE06": {"equal_mean_free_paths": {"field along a": 2.96, "field along b": 3.02, "field along c": -0.464, "mean": 1.84}, "equal_relaxation_times": {"field along a": 3.49, "field along b": 4.13, "field along c": -1.02, "mean": 2.2}}, "r²SCAN with spin–orbit coupling": {"equal_mean_free_paths": {"field along a": 3.25, "field along b": 2.74, "field along c": -0.564, "mean": 1.81}, "equal_relaxation_times": {"field along a": 4.59, "field along b": 3.37, "field along c": -1.48, "mean": 2.16}}}, "its_mean_for_equal_paths": {"sign": "All 5 methods with a value have it positive, though they share that assumption.", "range_across_methods_1e-10_m3_C": 0.43, "as_percent_of_their_mean_size": 23.0}, "from_that_mean": {"r²SCAN": {"sign": "as of holes", "Hall_density_1e22_per_cm3": 3.25, "Hall_density_per_atom": 0.695, "Hall_mobility_for_each_nm_of_path_cm2_V_s": 1.09}, "PBEsol": {"sign": "as of holes", "Hall_density_1e22_per_cm3": 3.91, "Hall_density_per_atom": 0.836, "Hall_mobility_for_each_nm_of_path_cm2_V_s": 0.945}, "LAK": {"sign": "as of holes", "Hall_density_1e22_per_cm3": 3.07, "Hall_density_per_atom": 0.657, "Hall_mobility_for_each_nm_of_path_cm2_V_s": 1.11}, "HSE06": {"sign": "as of holes", "Hall_density_1e22_per_cm3": 3.4, "Hall_density_per_atom": 0.727, "Hall_mobility_for_each_nm_of_path_cm2_V_s": 1.03}, "r²SCAN with spin–orbit coupling": {"sign": "as of holes", "Hall_density_1e22_per_cm3": 3.45, "Hall_density_per_atom": 0.738, "Hall_mobility_for_each_nm_of_path_cm2_V_s": 1.01}}, "by_band_in_r²SCAN_for_equal_paths": {"about": "The bands near the Fermi level, upwards in energy, but for those with next to no part. Two that a screw axis sticks together on a face of the zone count as one.", "bands": [{"percent_of_the_conductivity": 0.1, "part_of_the_mean_Hall_coefficient_1e-10_m3_C": 0.031}, {"percent_of_the_conductivity": 9.8, "part_of_the_mean_Hall_coefficient_1e-10_m3_C": 1.83}, {"percent_of_the_conductivity": 32.4, "part_of_the_mean_Hall_coefficient_1e-10_m3_C": 2.0}, {"percent_of_the_conductivity": 24.3, "part_of_the_mean_Hall_coefficient_1e-10_m3_C": -0.828}, {"percent_of_the_conductivity": 17.0, "part_of_the_mean_Hall_coefficient_1e-10_m3_C": -0.422}, {"percent_of_the_conductivity": 10.1, "part_of_the_mean_Hall_coefficient_1e-10_m3_C": -0.352}, {"percent_of_the_conductivity": 6.4, "part_of_the_mean_Hall_coefficient_1e-10_m3_C": -0.342}]}, "magnetoresistance": {"about": "The rise of the resistivity in a field, in % and to no finer than 0.001, for equal paths. It depends only on the field times the path. A mean is over fields and currents along x, y and z. These values have no lab check.", "transverse_mean": {"r²SCAN": {"100 T nm": 2.9, "1000 T nm": 71.0}, "PBEsol": {"100 T nm": 2.9, "1000 T nm": 66.0}, "LAK": {"100 T nm": 2.9, "1000 T nm": 68.0}, "HSE06": {"100 T nm": 3.0, "1000 T nm": 73.0}, "r²SCAN with spin–orbit coupling": {"100 T nm": 2.7, "1000 T nm": 71.0}}, "longitudinal_mean": {"r²SCAN": {"100 T nm": 0.99, "1000 T nm": 15.0}, "PBEsol": {"100 T nm": 1.1, "1000 T nm": 16.0}, "LAK": {"100 T nm": 1.0, "1000 T nm": 15.0}, "HSE06": {"100 T nm": 1.1, "1000 T nm": 16.0}, "r²SCAN with spin–orbit coupling": {"100 T nm": 0.89, "1000 T nm": 15.0}}, "in_r²SCAN_at_100_T_nm": {"field along x": {"current along x": 0.53, "current along y": 1.4, "current along z": 5.5}, "field along y": {"current along x": 0.74, "current along y": 0.94, "current along z": 4.5}, "field along z": {"current along x": 1.9, "current along y": 3.0, "current along z": 1.5}}}, "Fermi_surface": {"r²SCAN": {"rho_lambda_1e-16_ohm_m2": {"along a": 12.5, "along b": 17.5, "along c": 30.9, "mean": 17.7}, "mean_speed_1e5_m_s": 4.21, "ballistic_conductance_1e15_S_m2": {"(001)": 0.257, "(100)": 0.516, "(010)": 0.424, "(110)": 0.474, "(101)": 0.515, "(011)": 0.422, "(111)": 0.472}}, "PBEsol": {"rho_lambda_1e-16_ohm_m2": {"along a": 12.0, "along b": 18.1, "along c": 25.9, "mean": 16.9}, "mean_speed_1e5_m_s": 4.05, "ballistic_conductance_1e15_S_m2": {"(001)": 0.293, "(100)": 0.539, "(010)": 0.418, "(110)": 0.488, "(101)": 0.538, "(011)": 0.417, "(111)": 0.487}}, "LAK": {"rho_lambda_1e-16_ohm_m2": {"along a": 12.7, "along b": 18.5, "along c": 32.8, "mean": 18.4}, "mean_speed_1e5_m_s": 4.35, "ballistic_conductance_1e15_S_m2": {"(001)": 0.245, "(100)": 0.505, "(010)": 0.402, "(110)": 0.46, "(101)": 0.503, "(011)": 0.4, "(111)": 0.458}}, "HSE06": {"rho_lambda_1e-16_ohm_m2": {"along a": 11.8, "along b": 18.2, "along c": 34.9, "mean": 17.8}, "mean_speed_1e5_m_s": 5.15, "ballistic_conductance_1e15_S_m2": {"(001)": 0.237, "(100)": 0.537, "(010)": 0.411, "(110)": 0.482, "(101)": 0.534, "(011)": 0.409, "(111)": 0.48}}, "r²SCAN with spin–orbit coupling": {"rho_lambda_1e-16_ohm_m2": {"along a": 12.6, "along b": 17.6, "along c": 31.5, "mean": 17.9}, "mean_speed_1e5_m_s": 4.15, "ballistic_conductance_1e15_S_m2": {"(001)": 0.252, "(100)": 0.511, "(010)": 0.419, "(110)": 0.471, "(101)": 0.509, "(011)": 0.417, "(111)": 0.469}}}, "at_0_K": {"Hall_coefficient_1e-10_m3_C": {"r²SCAN": {"equal_mean_free_paths": {"field along a": 2.62, "field along b": 3.66, "field along c": -0.844, "mean": 1.81}, "equal_relaxation_times": {"field along a": 4.31, "field along b": 3.6, "field along c": -1.47, "mean": 2.14}}}, "largest_change_of_a_component_with_finer_meshes_and_sheets_in_r²SCAN": {"equal_mean_free_paths": {"1e-10_m3_C": 0.012, "percent_of_the_largest_component": 0.3}, "equal_relaxation_times": {"1e-10_m3_C": 0.005, "percent_of_the_largest_component": 0.1}}}, "copper_calculated_likewise": {"Hall_coefficient_at_295_K_1e-10_m3_C": {"with_the_phonons'_scattering": {"r²SCAN": -0.399, "PBEsol": -0.389, "RPBE": -0.477}, "equal_mean_free_paths": {"r²SCAN": -0.357, "PBEsol": -0.358, "LAK": -0.35, "HSE06": -0.375}, "equal_relaxation_times": {"r²SCAN": -0.452, "PBEsol": -0.453, "LAK": -0.444, "HSE06": -0.472}}, "transverse_magnetoresistance_at_100_T_nm_percent": {"r²SCAN": 0.027, "PBEsol": 0.027, "LAK": 0.027, "HSE06": 0.028}}, "structure_in_r²SCAN": {"conventional_cell": {"lengths_A": [4.2573, 4.3935, 25.1597], "angles_deg": [90.0, 90.0, 90.0]}, "primitive_vectors_A": [[-2.1287, 2.1968, 12.5798], [2.1287, -2.1968, 12.5798], [2.1287, 2.1968, -12.5798]], "fractional_sites": [["La", 0.0, 0.0, 0.0], ["La", 0.3519, 0.8519, 0.5], ["La", 0.6481, 0.1481, 0.5], ["Pd", 0.2494, 0.2494, 0.0], ["Pd", 0.7506, 0.7506, 0.0], ["Pd", 0.0976, 0.5976, 0.5], ["Pd", 0.9024, 0.4024, 0.5], ["Ge", 0.45, 0.45, 0.0], ["Ge", 0.55, 0.55, 0.0], ["Ge", 0.1971, 0.6971, 0.5], ["Ge", 0.8029, 0.3029, 0.5]]}, "notes_on_the_results": {"doubts": ["In HSE06 the program warned of a possible lower state, with a gap or unpaired spins, though true metals can get that warning too. None was searched for.", "In r²SCAN its ρλ differs 2.5-fold between directions, so a polycrystal's Hall coefficient can lie far from this mean."]}, "run_times": ["relaxation of the crystal in our DFT code, with no result as it ran out of memory: 349 s on 32 vCPUs (AMD EPYC 9755).", "r²SCAN relaxation of the crystal, with a search for lower electronic states, in our DFT code (11 atoms): 209 s on one H100.", "r²SCAN Fermi sheets at 295 K, with their orbits in a magnetic field, in our DFT code, in which at least one calculation stopped for want of memory: 326 s on 16 vCPUs (AMD EPYC).", "r²SCAN Fermi sheets at 295 K, with their orbits in a magnetic field, in our DFT code (11 atoms): 165 s on 16 vCPUs (Intel Xeon).", "r²SCAN Fermi sheets at 0 K, with their orbits in a magnetic field, in our DFT code, 2 runs (11 atoms): 276 to 325 s each on 16 vCPUs (AMD EPYC, Intel Xeon).", "PBEsol Fermi sheets at 295 K, with their orbits in a magnetic field, in our DFT code, in which at least one calculation stopped for want of memory: 232 s on 16 vCPUs (AMD EPYC).", "PBEsol Fermi sheets at 295 K, with their orbits in a magnetic field, in our DFT code (11 atoms): 257 s on 16 vCPUs (Intel Xeon).", "LAK Fermi sheets at 295 K, with their orbits in a magnetic field, in our DFT code, in which at least one calculation stopped for want of memory: 475 s on 16 vCPUs (AMD EPYC 9755).", "LAK Fermi sheets at 295 K, with their orbits in a magnetic field, in our DFT code (11 atoms): 145 s on 16 vCPUs (AMD EPYC).", "HSE06 Fermi sheets at 295 K, with their orbits in a magnetic field, in our DFT code, in which at least one calculation stopped for want of memory: 2,307 s on 16 vCPUs (Intel Xeon).", "HSE06 Fermi sheets at 295 K, with their orbits in a magnetic field, in our DFT code (11 atoms): 202 s on 16 vCPUs (AMD EPYC).", "r²SCAN with spin–orbit coupling Fermi sheets at 295 K, with their orbits in a magnetic field, in our DFT code, in which at least one calculation stopped for want of memory, 2 runs: 61 to 63 s each on 16 vCPUs (AMD EPYC).", "r²SCAN with spin–orbit coupling Fermi sheets at 295 K, with their orbits in a magnetic field, in our DFT code (11 atoms): 317 s on 32 vCPUs (Intel Xeon).", "r²SCAN Fermi sheets at 295 K, for the sum over their triangles, in our DFT code (11 atoms): 1,070 s on 16 vCPUs (Intel Xeon).", "PBEsol Fermi sheets at 295 K, for the sum over their triangles, in our DFT code (11 atoms): 207 s on 16 vCPUs (AMD EPYC).", "LAK Fermi sheets at 295 K, for the sum over their triangles, in our DFT code (11 atoms): 172 s on 16 vCPUs (AMD EPYC).", "HSE06 Fermi sheets at 295 K, for the sum over their triangles, in our DFT code, 2 runs (11 atoms): 842 to 4,687 s each on 16 vCPUs (AMD EPYC).", "r²SCAN with spin–orbit coupling Fermi sheets at 295 K, for the sum over their triangles, in our DFT code, in which at least one calculation stopped for want of memory, 2 runs: 65 to 111 s each on 16 vCPUs (AMD EPYC, Intel Xeon).", "r²SCAN with spin–orbit coupling Fermi sheets at 295 K, for the sum over their triangles, in our DFT code, 2 runs (11 atoms): 385 to 1,714 s each on 32 vCPUs (AMD EPYC).", "r²SCAN with spin–orbit coupling Fermi sheets at 295 K, for the sum over their triangles, in our DFT code, in which at least one calculation stopped for want of memory: 269 s on 32 vCPUs (AMD EPYC)."]}